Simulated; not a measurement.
{"formula": "PtV3O9", "space_group": "C2/c", "property": "orbital make-up of the electronic states", "method": {"name": "r²SCAN, with Löwdin's projections of the states", "program": "our DFT code", "known_error": "In our tests on 61 crystals, our DFT code and VASP agreed within 0.05 eV on a centre and 1 point on a share nine times in ten, but another choice of orbitals often changes a share by 10 to 60% of itself, and typically moves a centre by 0.1 eV, or by 0.3 for an early metal's d and 0.7 for a metal's p."}, "notes": ["Our DFT code projects the states on free atoms' orbitals, made orthogonal by Löwdin's method, and our own script averages over energy, so counts and shares are approximate.", "A shell's centre is the mean energy of the middle 80% of its filled states, over all its element's atoms, and its marks are the means around their 10% and 90% points. Its count includes its share of the bonds, so a formally empty shell has one too.", "What a shell has below the lowest energy that is counted, as in the 2s bands of N, O and F, is left out, so its count can be short.", "Energies are from the Fermi level, and states are counted down to −12 eV. A shell may have gaps between its marks, so its centre is a mean and needn't be a level. Weight in a distant band can pull a mark far out, and the centre too.", "Densities of states are of both spins, and are converged to about 5%, except beside narrow peaks and in dips. Those at the Fermi level are averaged over about 0.1 eV, so beside a steep edge they take in its tail.", "The rest of the states lies in shells that aren't named, such as most elements' outer s, or in no orbital, as between the atoms. Most metals' empty p shells aren't projected on, so their neighbours' counts and shares take in part of that weight.", "These states are calculated without spin–orbit coupling, which would split Pt 5d.", "The remaining notes are on the crystal's structure and ground state.", "Without a U, r²SCAN can turn an insulating oxide or halide with moments into a metal.", "r²SCAN can give a metal moments that are too large, or that the real one lacks, and can choose the wrong order."], "caution": "The crystal's structure or ground state is in some doubt; see the notes after the results.", "structure": {"cell": {"a": 13.905, "b": 7.009, "c": 9.99, "beta": 126.4}, "sites": [["Pt", "4c", 0.25, 0.25, 0], ["V", "4e", 0, 0.4775, 0.25], ["V", "8f", 0.1231, 0.1014, 0.1844], ["O", "4a", 0, 0, 0], ["O", "8f", 0.0761, 0.3291, 0.2015], ["O", "8f", 0.0977, 0.3865, 0.9173], ["O", "8f", 0.1576, 0.035, 0.8458], ["O", "8f", 0.2391, 0.1263, 0.1745]], "relaxed_in": "r²SCAN", "starting_structure": "a calculated one from the Alexandria database"}, "values": {"filled_shells": {"Pt 5d": {"electrons_per_atom": 7.6, "centre_eV": -4.94, "lower_mark_eV": -8.0, "upper_mark_eV": -1.9}, "V 3d": {"electrons_per_atom": 3.0, "centre_eV": -5.48, "lower_mark_eV": -7.2, "upper_mark_eV": -2.2}, "O 2p": {"electrons_per_atom": 4.8, "centre_eV": -4.93, "lower_mark_eV": -7.1, "upper_mark_eV": -2.8}}, "states_at_the_fermi_level_per_eV_per_atom": 0.16, "mean_states_per_eV_per_atom_in_ranges_from_the_fermi_level": {"−1.5 to 0 eV": 0.051, "−0.3 to 0 eV": 0.15, "0 to 0.3 eV": 0.24, "0 to 1.5 eV": 0.48}, "shares_at_the_fermi_level_percent": {"V 3d": 53, "Pt 5d": 22, "O 2p": 17, "the rest": 8}, "states_at_the_fermi_level_per_eV_per_atom_of_its_element": {"Pt 5d": 0.46, "V 3d": 0.37, "O 2p": 0.04}}, "ground_state": {"method": "r²SCAN", "program": "our DFT code", "energy_above_hull_meV_per_atom": 55, "magnetic_order": "ferromagnetic", "kind_of_order_is_decided_in_this_method": false}, "notes_on_the_results": {"notes": ["Within 1.5 eV of the Fermi level the density of states, per eV and atom and averaged over about 0.1 eV, is highest (0.81) at +1.00 eV. Unaveraged, it is under 0.002, as in a gap or a very light band, from about −1.57 to −0.77 eV.", "The remaining notes are on the crystal's structure and ground state.", "The search of magnetic orders also led to another form, with space group P-1 and 16.03 Å³ per atom, which is 14 meV per atom lower, and which the energy above the hull doesn't count.", "The magnetic order is undecided, since the lowest states are too close to rank with confidence.", "The ground state's Fermi level lies about 0.8 eV above a gap of about 0.8 eV, with 2 electrons between them for every 26 atoms."]}, "run_times": {"this_property": ["Our DFT code, r²SCAN single point with density of states (26 atoms, 6×6×6 k-mesh, 11×11×11 k-mesh for the density of states, spin-polarised): 4.8 min on 16 vCPUs (AMD EPYC)."]}}